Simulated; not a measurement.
{"series": "Ions by the loss of O from P(O)Hₙ, in the gas", "what_changes": "the number of H ligands, n", "about": "These values are gathered from the members' own records, and the series may have further members that aren't given here. A pair of members is compared in the methods that have both. The methods disagree on it if two put it in opposite orders, each by more than any stated margin, and it's otherwise too close to tell if one is within that margin. Signs are counted likewise. A percentage is null where the mean size is within the margin. Agreement between methods doesn't show that they're right.", "quantities": [{"quantity": "the threshold at 0 K of dissociative attachment, with the electron on what is lost, in eV", "methods_and_checks": ["A threshold is the least energy that an electron has to bring for the parts at rest, with no barrier or resonance calculated, and a negative one means that the step gives out energy. Single points in PySCF, in a triple-zeta basis with diffuse functions (quadruple zeta for CCSD(T)), on ωB97X-D3(BJ) structures, with a shared spin–orbit shift and, unless the value is vertical, zero-point energy. A member may never have been made. Each ion has the lowest form that any start reached. Other isomers weren't searched for, and may lie lower. Thresholds of attachment aren't checked against measurements."], "members": [{"member": "e⁻ + PO → P + O⁻", "ωB97M-V": 4.76, "PBE0-D3(BJ)": 4.58, "r²SCAN-D4": 4.6, "B2GP-PLYP-D3(BJ)": 4.67, "CCSD(T)": 4.6}, {"member": "e⁻ + P(O)H → PH + O⁻", "ωB97M-V": 4.47, "PBE0-D3(BJ)": 4.21, "r²SCAN-D4": 4.18, "B2GP-PLYP-D3(BJ)": 4.36, "CCSD(T)": 4.4}, {"member": "e⁻ + P(O)H2 → PH2 + O⁻", "ωB97M-V": 3.15, "PBE0-D3(BJ)": 3.22, "r²SCAN-D4": 3.27, "B2GP-PLYP-D3(BJ)": 3.21, "CCSD(T)": 3.17}], "agreement": {"margin": 0.05, "all methods": {"on_each_member's_sign": {"agree": 3, "disagree": 0}, "on_each_pair's_order": {"agree": 3, "disagree": 0}}, "PBE0-D3(BJ) against ωB97M-V": {"on_each_member's_sign": {"agree": 3, "disagree": 0}, "on_each_pair's_order": {"agree": 3, "disagree": 0}, "mean_difference": -0.123, "mean_absolute_difference_as_percent_of_the_mean_size": 4.1, "mean_absolute_difference_in_changes_between_members_as_percent_of_their_mean_size": 20.5}, "r²SCAN-D4 against ωB97M-V": {"on_each_member's_sign": {"agree": 3, "disagree": 0}, "on_each_pair's_order": {"agree": 3, "disagree": 0}, "mean_difference": -0.11, "mean_absolute_difference_as_percent_of_the_mean_size": 4.6, "mean_absolute_difference_in_changes_between_members_as_percent_of_their_mean_size": 25.5}, "B2GP-PLYP-D3(BJ) against ωB97M-V": {"on_each_member's_sign": {"agree": 3, "disagree": 0}, "on_each_pair's_order": {"agree": 3, "disagree": 0}, "mean_difference": -0.0467, "mean_absolute_difference_as_percent_of_the_mean_size": 2.1, "mean_absolute_difference_in_changes_between_members_as_percent_of_their_mean_size": 10.6}, "CCSD(T) against ωB97M-V": {"on_each_member's_sign": {"agree": 3, "disagree": 0}, "on_each_pair's_order": {"agree": 3, "disagree": 0}, "mean_difference": -0.07, "mean_absolute_difference_as_percent_of_the_mean_size": 2.0, "mean_absolute_difference_in_changes_between_members_as_percent_of_their_mean_size": 11.2}}}, {"quantity": "the threshold at 0 K of dissociative ionisation, in eV", "methods_and_checks": ["A threshold is the least energy that an electron has to bring for the parts at rest, with no barrier or resonance calculated, and a negative one means that the step gives out energy. Single points in PySCF, in a triple-zeta basis with diffuse functions (quadruple zeta for CCSD(T)), on ωB97X-D3(BJ) structures, with a shared spin–orbit shift and, unless the value is vertical, zero-point energy. A member may never have been made. Each ion has the lowest form that any start reached. Other isomers weren't searched for, and may lie lower. The check that follows covers only the members that are marked as within it. On 16 measured thresholds of dissociative ionisation (of halomethanes, three hydrides and three carbonyls), ωB97M-V is off by a mean of 0.25 eV (2.1%), which passes the limit of 3% that was set beforehand, as do its trends."], "members": [{"member": "e⁻ + PO → P⁺ + O + 2 e⁻", "ωB97M-V": 16.48, "PBE0-D3(BJ)": 16.46, "r²SCAN-D4": 16.7, "B2GP-PLYP-D3(BJ)": 16.39, "CCSD(T)": 16.48}, {"member": "e⁻ + P(O)H → PH⁺ + O + 2 e⁻", "ωB97M-V": 15.9, "PBE0-D3(BJ)": 15.82, "r²SCAN-D4": 16.06, "B2GP-PLYP-D3(BJ)": 15.79, "CCSD(T)": 15.93}, {"member": "e⁻ + P(O)H2 → PH2⁺ + O + 2 e⁻", "ωB97M-V": 14.3, "PBE0-D3(BJ)": 14.59, "r²SCAN-D4": 14.92, "B2GP-PLYP-D3(BJ)": 14.38, "CCSD(T)": 14.35}], "agreement": {"margin": 0.05, "all methods": {"on_each_member's_sign": {"agree": 3, "disagree": 0}, "on_each_pair's_order": {"agree": 3, "disagree": 0}}, "PBE0-D3(BJ) against ωB97M-V": {"on_each_member's_sign": {"agree": 3, "disagree": 0}, "on_each_pair's_order": {"agree": 3, "disagree": 0}, "mean_difference": 0.0633, "mean_absolute_difference_as_percent_of_the_mean_size": 0.8, "mean_absolute_difference_in_changes_between_members_as_percent_of_their_mean_size": 17.0}, "r²SCAN-D4 against ωB97M-V": {"on_each_member's_sign": {"agree": 3, "disagree": 0}, "on_each_pair's_order": {"agree": 3, "disagree": 0}, "mean_difference": 0.333, "mean_absolute_difference_as_percent_of_the_mean_size": 2.1, "mean_absolute_difference_in_changes_between_members_as_percent_of_their_mean_size": 21.1}, "B2GP-PLYP-D3(BJ) against ωB97M-V": {"on_each_member's_sign": {"agree": 3, "disagree": 0}, "on_each_pair's_order": {"agree": 3, "disagree": 0}, "mean_difference": -0.04, "mean_absolute_difference_as_percent_of_the_mean_size": 0.6, "mean_absolute_difference_in_changes_between_members_as_percent_of_their_mean_size": 8.7}, "CCSD(T) against ωB97M-V": {"on_each_member's_sign": {"agree": 3, "disagree": 0}, "on_each_pair's_order": {"agree": 3, "disagree": 0}, "mean_difference": 0.0267, "mean_absolute_difference_as_percent_of_the_mean_size": 0.2, "mean_absolute_difference_in_changes_between_members_as_percent_of_their_mean_size": 2.3}}}, {"quantity": "the threshold at 0 K of dissociative attachment, with the electron on what remains, in eV", "methods_and_checks": ["A threshold is the least energy that an electron has to bring for the parts at rest, with no barrier or resonance calculated, and a negative one means that the step gives out energy. Single points in PySCF, in a triple-zeta basis with diffuse functions (quadruple zeta for CCSD(T)), on ωB97X-D3(BJ) structures, with a shared spin–orbit shift and, unless the value is vertical, zero-point energy. A member may never have been made. Each ion has the lowest form that any start reached. Other isomers weren't searched for, and may lie lower. Thresholds of attachment aren't checked against measurements."], "members": [{"member": "e⁻ + PO → P⁻ + O", "ωB97M-V": 5.45, "PBE0-D3(BJ)": 5.18, "r²SCAN-D4": 5.32, "B2GP-PLYP-D3(BJ)": 5.38, "CCSD(T)": 5.31}, {"member": "e⁻ + P(O)H → PH⁻ + O", "ωB97M-V": 4.91, "PBE0-D3(BJ)": 4.62, "r²SCAN-D4": 4.69, "B2GP-PLYP-D3(BJ)": 4.83, "CCSD(T)": 4.83}, {"member": "e⁻ + P(O)H2 → PH2⁻ + O", "ωB97M-V": 3.39, "PBE0-D3(BJ)": 3.45, "r²SCAN-D4": 3.63, "B2GP-PLYP-D3(BJ)": 3.48, "CCSD(T)": 3.35}], "agreement": {"margin": 0.05, "all methods": {"on_each_member's_sign": {"agree": 3, "disagree": 0}, "on_each_pair's_order": {"agree": 3, "disagree": 0}}, "PBE0-D3(BJ) against ωB97M-V": {"on_each_member's_sign": {"agree": 3, "disagree": 0}, "on_each_pair's_order": {"agree": 3, "disagree": 0}, "mean_difference": -0.167, "mean_absolute_difference_as_percent_of_the_mean_size": 4.5, "mean_absolute_difference_in_changes_between_members_as_percent_of_their_mean_size": 17.0}, "r²SCAN-D4 against ωB97M-V": {"on_each_member's_sign": {"agree": 3, "disagree": 0}, "on_each_pair's_order": {"agree": 3, "disagree": 0}, "mean_difference": -0.0367, "mean_absolute_difference_as_percent_of_the_mean_size": 4.3, "mean_absolute_difference_in_changes_between_members_as_percent_of_their_mean_size": 22.3}, "B2GP-PLYP-D3(BJ) against ωB97M-V": {"on_each_member's_sign": {"agree": 3, "disagree": 0}, "on_each_pair's_order": {"agree": 3, "disagree": 0}, "mean_difference": -0.02, "mean_absolute_difference_as_percent_of_the_mean_size": 1.7, "mean_absolute_difference_in_changes_between_members_as_percent_of_their_mean_size": 8.3}, "CCSD(T) against ωB97M-V": {"on_each_member's_sign": {"agree": 3, "disagree": 0}, "on_each_pair's_order": {"agree": 3, "disagree": 0}, "mean_difference": -0.0867, "mean_absolute_difference_as_percent_of_the_mean_size": 1.9, "mean_absolute_difference_in_changes_between_members_as_percent_of_their_mean_size": 4.9}}}]}